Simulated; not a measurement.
{"formula": "KThPt2Sb2", "space_group": "P-3m1", "property": "relaxed structure and formation energy", "method": {"name": "r²SCAN+rVV10", "program": "our DFT code"}, "notes": ["A learned potential took the relaxation's first steps, and DFT finished it. No distortion of lower symmetry was looked for, except any that an order of spins or orbitals brings, so the crystal may be unstable against one.", "The values with spin–orbit coupling rest on a further run, with no atom moved. All the others leave it out. In our tests on ThN and ThTe, the coupling raised the formation energy by 0.01 eV per atom in our DFT code, but by 0.06 and 0.03 in VASP.", "The hull is built from a list of measured and predicted phases of these elements, in the same method. Most of those were relaxed by a learned potential and then loosely by DFT, which in a few left the potential's cell as it was.", "In our tests the cohesive energies of 22 transition metals missed by 0.4 eV per atom on average, and a compound carries its elements' errors in proportion.", "In our tests the cohesive energies of Th to Cm missed by up to 1 eV per atom.", "The states at the Fermi level are averaged over about 0.1 eV.", "The formation energy is relative to bcc K, fcc Th, fcc Pt and rhombohedral Sb.", "Our list of phases has no other structure of this formula, so none was compared.", "Thorium has no stable isotope, so this crystal is radioactive."], "structure": {"cell": {"a": 4.432, "c": 9.661}, "sites": [["K", "1a", 0, 0, 0], ["Th", "1b", 0, 0, 0.5], ["Pt", "2d", "1/3", "2/3", 0.3205], ["Sb", "2d", "1/3", "2/3", 0.7452]], "relaxed_in": "r²SCAN+rVV10", "before_relaxation": {"source": "a calculated one from the Alexandria database", "space_group": "P-3m1", "cell": {"a": 4.472, "c": 9.838}, "sites": [["K", "1a", 0, 0, 0], ["Th", "1b", 0, 0, 0.5], ["Pt", "2d", "1/3", "2/3", 0.3246], ["Sb", "2d", "1/3", "2/3", 0.7417]]}}, "values": {"formation_energy_eV_per_atom": -0.947, "energy_above_hull_meV_per_atom": 5, "cohesive_energy_eV_per_atom": 5.13, "band_gap_eV": 0.0, "states_at_fermi_level_per_eV_per_atom": 0.29, "unenhanced_sommerfeld_coefficient_mJ_per_K2_per_mol_of_atoms": 0.68, "density_g_per_cm3": 9.14, "volume_Å3_per_atom": 27.39, "magnetic_order": "none", "formation_energy_with_spin_orbit_eV_per_atom": -0.933, "band_gap_with_spin_orbit_eV": 0.0, "states_at_fermi_level_with_spin_orbit_per_eV_per_atom": 0.32, "dimensions_of_bonding": 3, "is_polar": false, "nearest_neighbours_Å": {"Pt–Sb": 2.64, "Th–Pt": 3.09, "K–Sb": 3.55}, "neighbours": {"K": "6 Sb at 3.55 Å, 6 Pt at 4.02 Å and 6 K at 4.43 Å", "Th": "6 Pt at 3.09 Å and 6 Sb at 3.49 Å", "Pt": "3 Sb at 2.64 Å, 3 Th at 3.09 Å and 3 K at 4.02 Å", "Sb": "3 Pt at 2.64 Å, 3 Th at 3.49 Å and 3 K at 3.55 Å"}, "lowest_mixture_of_other_formulas": [{"formula": "Th3Pt3Sb4", "space_group": "I-43d", "share_of_atoms": 0.333, "formation_energy_eV_per_atom": -1.27, "structure_is_by_analogy": true}, {"formula": "K5Sb4", "space_group": "C2/m", "share_of_atoms": 0.3, "formation_energy_eV_per_atom": -0.571, "structure_is_from": "the Materials Project"}, {"formula": "ThPt3", "space_group": "P6_3/mmc", "share_of_atoms": 0.267, "formation_energy_eV_per_atom": -1.143, "structure_is_by_analogy": true}, {"formula": "PtSb2", "space_group": "Pa-3", "share_of_atoms": 0.1, "formation_energy_eV_per_atom": -0.53, "structure_is_from": "the Materials Project"}], "energy_above_that_mixture_meV_per_atom": 5}, "notes_on_the_results": {"notes": ["No lower state came from starting with parallel spins."], "on_the_method": {"known_error": "On compounds with a large volume per atom in our tests, it missed measured formation enthalpies by 0.06 eV per atom and volumes by 1.7% on average. Its competing phases and elements may have used any of our builds. Put on one zero, their energies agreed within 0.13 meV per atom in nine of ten, but about one magnetic run in fifty ended in another state."}}, "run_times": {"relaxation_and_ground_state": ["The learned potential PET-MAD, first guess at the structure, which DFT may not use (6 atoms): 15 s on 4 vCPUs (AMD EPYC).", "Our DFT code, r²SCAN+rVV10 single point, 5 runs (6 atoms): from 10 s (243 k-points, light settings) to 21 s (605 k-points) on 4 vCPUs (Intel Xeon), summing to 75 s.", "Our DFT code, r²SCAN+rVV10 relaxation (6 atoms, 243 k-points, 5 steps): 11 s on 16 vCPUs (Intel Xeon).", "Our DFT code, r²SCAN+rVV10 single point with band energies (6 atoms, 300 k-points, bands at 191 k-points): 11 s on 16 vCPUs (Intel Xeon).", "Our DFT code, r²SCAN+rVV10 single point with density of states (6 atoms, 144 k-points, 1,152-point k-mesh for the density of states): 14 s on 4 vCPUs (Intel Xeon).", "Our DFT code, r²SCAN+rVV10+SOC single point with density of states (6 atoms, 144 k-points, 1,152-point k-mesh for the density of states): 29 s on 16 vCPUs (Intel Xeon).", "Together these used 21 vCPU-minutes."]}}